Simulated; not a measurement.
{"formula": "Gd3U2O10", "space_group": "Cm", "property": "refractive index and optical absorption", "method": {"name": "r²SCAN+U by independent particles, moved to HSE06's gap, without excitons, local fields, phonons or spin–orbit coupling", "program": "dft", "known_error": "We have no test on magnets, and in our tests on 54 other crystals with direct gaps over 1.2 eV, it missed the refractive index measured below the gap by 3% on average."}, "notes": ["Spin–orbit coupling, which is left out, splits a partly filled f shell, and may change the gap and this spectrum markedly.", "The onsets share the error of HSE06's gap. We have no test on such magnets, and in our tests on four magnetic dioxides of actinides HSE06 missed the measured gap by 0.3 eV on average.", "Coordinates of k are in the reciprocal axes of the conventional cell.", "The remaining notes are on the crystal's structure and ground state.", "The ground state's moments on uranium are the spins alone, without the orbital moments that spin–orbit coupling brings. The real moments on uranium, and their order, may be quite different, or they may vanish.", "In our tests on UO₂, CeO₂ and CeF₃, the gap in r²SCAN+U was about 1 to 3 eV too narrow (against the measured gaps in Chen and Kaltsoyannis, J. Phys. Chem. C 126, 11426, 2022; Lukens et al., Chemical Science, 2023; and Itoh et al., Journal of Luminescence, 2009).", "With spin–orbit coupling a gap in r²SCAN+U is usually too narrow, so it needn't be nearer the real one than the gap without.", "r²SCAN+U can choose the wrong magnetic order, or give one to a crystal that really has none.", "With a U, an order of the f orbitals can distort a crystal far more than it really does."], "caution": "The crystal's structure or ground state is in some doubt; see the notes after the results.", "values": {"refractive_index_at_long_wavelengths": 2.3, "electronic_permittivity": 5.3, "refractive_index_at_589_nm": 2.5, "refractive_index_at_589_nm_by_polarisation": {"along b": 2.4, "at 9° from a": 2.41, "nearly perpendicular to the ab plane": 2.67}, "birefringence_at_long_wavelengths": 0.052, "birefringence_at_589_nm": 0.274, "abbe_number": null, "onset_of_direct_absorption_at_1_per_μm_eV": 2.42, "onset_above_band_gap_eV": 0.1, "onset_of_direct_absorption_at_10_per_μm_eV": 2.43, "direct_absorption_at_589_nm_per_μm": 0, "efficiency_of_an_ideal_solar_cell_0.5_μm_thick_by_direct_absorption_percent": 10.7}, "structure": {"cell": {"a": 11.807, "b": 5.38, "c": 8.38, "beta": 133}, "sites": [["Gd", "2a", 0, 0, 0], ["Gd", "2a", 0.2035, 0, 0.8075], ["Gd", "2a", 0.6018, 0, 0.402], ["U", "2a", 0.4061, 0, 0.609], ["U", "2a", 0.8004, 0, 0.1997], ["O", "4b", 0.0957, 0.2695, 0.8959], ["O", "4b", 0.2109, 0.2473, 0.3006], ["O", "4b", 0.3066, 0.2383, 0.6909], ["O", "4b", 0.3966, 0.2572, 0.1122], ["O", "4b", 0.4981, 0.244, 0.5142]], "relaxed_in": "r²SCAN+U (U = 1 eV on uranium)", "starting_structure": "a guess, made by putting other elements into another crystal's structure, and relaxing or resizing it with learned potentials"}, "ground_state": {"method": "r²SCAN+U", "program": "dft", "energy_above_hull_meV_per_atom": 9, "magnetic_order": "ferrimagnetic", "kind_of_order_is_decided_in_this_method": false}, "notes_on_the_results": {"notes": ["Every transition is moved up by 1.23 eV, which makes the least direct gap 2.42 eV, as in HSE06. The band gap in HSE06 is 2.33 eV, and without phonons nothing is absorbed between the two.", "The transition across r²SCAN+U's least direct gap, at the zone-boundary point k = (0, 0, 0.5), is weak: its Kane energy 2|p|²/m is 0.12 eV, as a mean over polarisations. No transition at that point up to 3.0 eV higher has a mean Kane energy of 1 eV. But absorption is strong just above that gap, so the transition across the least direct gap doesn't describe the edge.", "The polarisations' onsets lie close together: their spread, from where one reaches 1 per μm to where all do, is 0.06 eV.", "Up to 9 eV, the mean ε₂, smoothed by 0.1 eV, has a peak of 5.1 at 4.6 eV.", "The mean index doesn't rise from 656 nm to 486, where it is 2.43 and 1.77, so it has no Abbe number.", "Sunlight (AM1.5G) offers 8.5 mA/cm² above the band gap of 2.33 eV, of which a film 500 nm thick on a mirror, with no reflection at its front, absorbs 5.8 by direct transitions. With only the radiative loss of a perfect absorber with that gap, a film's efficiency would be 10.7%. That is as uncertain as the absorption near the edge.", "The shift exceeds the gap that it corrects, so the strength of the absorption near the edge is uncertain. Where that absorption is strong, the index is uncertain too, even at long wavelengths. In a magnet one shift for all transitions is crude, and those within an ion's own shell, which colour many such crystals, are missing. With uranium, spin–orbit coupling could lower the edge by anything from almost nothing to about 1.2 eV, and no value from this spectrum is corrected for that. If p, d or f levels of uranium form a band edge, spin–orbit coupling mixes them, which can brighten a weak or forbidden transition, though not one that parity forbids. r²SCAN+U misplaces the f levels of Gd and uranium, so the transitions from or to them are unreliable.", "The remaining notes are on the crystal's structure and ground state.", "The crystal's relaxation began in space group C2/m with 15 atoms in the primitive cell, and didn't keep that symmetry.", "Another structure of this formula, one built by analogy with a form of La₃U₂O₁₀, in space group P-1, lies 9 meV per atom below the crystal.", "The magnetic order is undecided, since the lowest states are too close to rank with confidence.", "Against the structure on which the magnetic orders were first compared, the lowest one's relaxation shifts atoms by up to 0.05 Å."]}, "run_times": {"this_property": ["HSE06 single point with band energies, 2 runs (15 atoms, 45 k-points, bands at 6 k-points, spin-polarised): 11 to 18 min each on 16 vCPUs (Intel Xeon).", "PBEsol+U single point, 2 runs (15 atoms, 18 k-points, spin-polarised): 31 to 70 s each on 4 vCPUs (Intel Xeon).", "PBEsol+U search for the lowest filling of the orbitals (15 atoms, 18 k-points, spin-polarised, light settings): 4.2 min on 4 vCPUs (Intel Xeon).", "r²SCAN+U single point with independent-particle optics, 2 runs (15 atoms, 240 k-points, spin-polarised): 3.5 min (1 k-point for the optics, 80 empty bands) and 15 min (104 empty bands, k·p interpolation between the k-points) on 16 vCPUs (Intel Xeon).", "Together these used 13 vCPU-hours."]}}